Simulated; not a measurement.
{"formula": "Mg5InGa", "space_group": "P4/mmm", "property": "orbital make-up of the electronic states", "method": {"name": "r²SCAN, with Löwdin's projections of the states", "program": "our DFT code", "known_error": "In our tests on 61 crystals, our DFT code and VASP agreed within 0.05 eV on a centre and 1 point on a share nine times in ten, but another choice of orbitals often changes a share by 10 to 60% of itself, and typically moves a centre by 0.1 eV, or by 0.3 for an early metal's d and 0.7 for a metal's p."}, "notes": ["Our DFT code projects the states on free atoms' orbitals, made orthogonal by Löwdin's method, and our own script averages over energy, so counts and shares are approximate.", "A shell's centre is the mean energy of the middle 80% of its filled states, over all its element's atoms, and its marks are the means around their 10% and 90% points. Its count includes its share of the bonds, so a formally empty shell has one too.", "Energies are from the Fermi level, and states are counted down to −17 eV. A shell may have gaps between its marks, so its centre is a mean and needn't be a level. Weight in a distant band can pull a mark far out, and the centre too.", "Densities of states are of both spins, and are converged to about 5%, except beside narrow peaks and in dips. Those at the Fermi level are averaged over about 0.1 eV, so beside a steep edge they take in its tail.", "These states are calculated without spin–orbit coupling, which would split In 5p."], "caution": "Some of these results are doubtful; see the notes after them.", "structure": {"cell": {"a": 4.542, "c": 7.613}, "sites": [["Mg", "1a", 0, 0, 0], ["Mg", "4i", 0, 0.5, 0.2921], ["In", "1c", 0.5, 0.5, 0], ["Ga", "1d", 0.5, 0.5, 0.5]], "relaxed_in": "r²SCAN", "starting_structure": "a calculated one from the Alexandria database"}, "values": {"filled_shells": {"In 5s": {"electrons_per_atom": 1.7, "centre_eV": -5.41, "lower_mark_eV": -7.7, "upper_mark_eV": -1.6}, "In 5p": {"electrons_per_atom": 3.3, "centre_eV": -2.61, "lower_mark_eV": -5.4, "upper_mark_eV": -0.6}, "Ga 4s": {"electrons_per_atom": 1.7, "centre_eV": -6.41, "lower_mark_eV": -8.1, "upper_mark_eV": -2.4}, "Ga 4p": {"electrons_per_atom": 3.7, "centre_eV": -2.25, "lower_mark_eV": -4.7, "upper_mark_eV": -0.5}}, "states_at_the_fermi_level_per_eV_per_atom": 0.3, "mean_states_per_eV_per_atom_in_ranges_from_the_fermi_level": {"−1.5 to 0 eV": 0.4, "−0.3 to 0 eV": 0.32, "0 to 0.3 eV": 0.31, "0 to 1.5 eV": 0.36}, "shares_at_the_fermi_level_percent": {"Ga 4p": 25, "In 5p": 25, "In 5s": 4, "Ga 4s": 2, "the rest": 45}, "states_at_the_fermi_level_per_eV_per_atom_of_its_element": {"In 5s": 0.083, "In 5p": 0.52, "Ga 4s": 0.047, "Ga 4p": 0.52}}, "ground_state": {"method": "r²SCAN", "program": "our DFT code", "energy_above_hull_meV_per_atom": 49, "magnetic_order": "none"}, "notes_on_the_results": {"notes": ["Within 1.5 eV of the Fermi level the density of states, per eV and atom and averaged over about 0.1 eV, is highest (0.45) at −1.25 eV. Within 1.5 eV of the Fermi level it is lowest (0.30) at the Fermi level.", "The rest of the states lies in shells that aren't named, such as most elements' outer s, or in no orbital, as between the atoms. At the Fermi level it is so large that the named shells are a poor description. Most metals' empty p shells aren't projected on, so their neighbours' counts and shares take in part of that weight."]}, "run_times": {"this_property": ["Our DFT code, r²SCAN single point with density of states (7 atoms, 320 k-points, 2,025-point k-mesh for the density of states): 49 s on 4 vCPUs (Intel Xeon)."]}}